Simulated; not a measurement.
{"formula": "V2MoMn", "space_group": "P4/mmm", "property": "magnetic ground state among collinear orders", "method": {"name": "r²SCAN", "program": "dft", "known_error": "On metals of V to Ni other than oxides and halides in our tests, it told rightly whether a magnet has a net moment or is an antiferromagnet in 82 of 96, made strong magnets' net moments 14% too large on average, and gave moments to 13 of 22 that have no magnetic order. Its competing phases and elements may have used any of our builds. Put on one zero, their energies agreed within 0.13 meV per atom in nine of ten, but about one magnetic run in fifty ended in another state."}, "notes": ["The moments are spins alone, and a site's is that within a sphere whose radius is about 0.4 of its atom's shortest bond.", "Plain r²SCAN's moments in the antiferromagnetic metals that we tested were about right where the measured ones are large, but 1 to 2 μB too high where those are about 2 μB or less. Plain r²SCAN also gives moments, small or large, to many metals that have no magnetic order."], "caution": "Some of these results are doubtful; see the notes after them.", "values": {"magnetic_order": "antiferromagnetic", "kind_of_order_is_decided_in_this_method": true, "net_moment_μB_per_formula_unit": 0.0, "site_moments_μB": {"V": [1.28, -1.28], "Mn": [2.92, -2.92]}, "list_of_orders": [{"order": "the ground state's order (spins opposed in all of the Mn–V pairs at 2.62 Å, 1/5 of the V–V pairs at 3.04 Å, none of the Mn–Mn pairs at 3.04 Å and all at 6.01 Å)", "energy_meV_per_magnetic_atom": -17.3}, {"order": "Mn opposed to V (spins opposed in all of the Mn–V pairs at 2.62 Å, none of the V–V pairs at 3.04 Å, none of the Mn–Mn pairs at 3.04 Å and none at 6.01 Å)", "energy_meV_per_magnetic_atom": 0}, {"order": "spins opposed in all of the Mn–Mn pairs at 3.04 Å and none at 6.01 Å (no moment on V and 0.6 μB on Mn)", "energy_meV_per_magnetic_atom": 125}]}, "structure": {"cell": {"a": 3.031, "c": 6.056}, "sites": [["V", "2g", 0, 0, 0.2511], ["Mo", "1c", 0.5, 0.5, 0], ["Mn", "1d", 0.5, 0.5, 0.5]], "relaxed_in": "r²SCAN", "starting_structure": "a calculated one from the Alexandria database"}, "ground_state": {"method": "r²SCAN", "program": "dft", "energy_above_hull_meV_per_atom": 48}, "notes_on_the_results": {"notes": ["By their coarse meshes of k-points, the list's energies can be several meV off.", "Another structure of this formula, one built by analogy with a form of V₂CrMn, in space group Fm-3m, lies 21 meV per atom below the crystal.", "Spins are opposed in all of the Mn–V pairs at 2.62 Å and in none of the V–V pairs at 3.01 Å. The spins form alternating (001) layers, 1.5 to 3.0 Å apart.", "This is the lowest state found from 15 collinear starts. The list's distances and energies, per V or Mn atom, are from rougher runs with fewer k-points, on the structure relaxed from parallel spins. With the two compared states relaxed and with the full k-points, this state lies 17.5 meV per V or Mn atom below the state that parallel spins led to. Some spins of a parallel start turned over by themselves, so there is no relaxed parallel state to compare with. The list leaves out further states, from +127 up."]}}